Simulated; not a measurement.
{"formula": "Zr2PSe2", "space_group": "R-3m", "property": "orbital make-up of the electronic states", "method": {"name": "r²SCAN+rVV10, with Löwdin's projections of the states", "program": "our DFT code", "known_error": "In our tests on 61 crystals, our DFT code and VASP agreed within 0.05 eV on a centre and 1 point on a share nine times in ten, but another choice of orbitals often changes a share by 10 to 60% of itself, and typically moves a centre by 0.1 eV, or by 0.3 for an early metal's d and 0.7 for a metal's p."}, "notes": ["Our DFT code projects the states on free atoms' orbitals, made orthogonal by Löwdin's method, and our own script averages over energy, so counts and shares are approximate.", "A shell's centre is the mean energy of the middle 80% of its filled states, over all its element's atoms, and its marks are the means around their 10% and 90% points. Its count includes its share of the bonds, so a formally empty shell has one too.", "Energies are from the Fermi level, and states are counted down to −17 eV. A shell may have gaps between its marks, so its centre is a mean and needn't be a level. Weight in a distant band can pull a mark far out, and the centre too.", "Densities of states are of both spins, and are converged to about 5%, except beside narrow peaks and in dips. Those at the Fermi level are averaged over about 0.1 eV, so beside a steep edge they take in its tail.", "The rest of the states lies in shells that aren't named, such as most elements' outer s, or in no orbital, as between the atoms. Most metals' empty p shells aren't projected on, so their neighbours' counts and shares take in part of that weight.", "These states are calculated without spin–orbit coupling, which would split Se 4p."], "structure": {"cell": {"a": 3.736, "c": 27.797}, "sites": [["Zr", "6c", 0, 0, 0.3882], ["P", "3a", 0, 0, 0], ["Se", "6c", 0, 0, 0.2206]], "relaxed_in": "r²SCAN+rVV10", "starting_structure": "a calculated one, made by putting other elements into a structure from the Materials Project or the Crystallography Open Database and relaxing it with the learned potential PET-OMat"}, "values": {"filled_shells": {"Zr 4d": {"electrons_per_atom": 2.9, "centre_eV": null, "lower_mark_eV": null, "upper_mark_eV": -1.0}, "P 3p": {"electrons_per_atom": 3.9, "centre_eV": -4.11, "lower_mark_eV": -5.5, "upper_mark_eV": -2.0}, "Se 4p": {"electrons_per_atom": 4.4, "centre_eV": -2.96, "lower_mark_eV": -4.5, "upper_mark_eV": -1.6}}, "states_at_the_fermi_level_per_eV_per_atom": 0.3, "mean_states_per_eV_per_atom_in_ranges_from_the_fermi_level": {"−1.5 to 0 eV": 0.22, "−0.3 to 0 eV": 0.27, "0 to 0.3 eV": 0.41, "0 to 1.5 eV": 0.44}, "shares_at_the_fermi_level_percent": {"Zr 4d": 68, "Se 4p": 21, "P 3p": 5, "the rest": 6}, "states_at_the_fermi_level_per_eV_per_atom_of_its_element": {"Zr 4d": 0.51, "P 3p": 0.076, "Se 4p": 0.16}}, "ground_state": {"method": "r²SCAN+rVV10", "program": "our DFT code", "energy_above_hull_meV_per_atom": 5, "magnetic_order": "none"}, "notes_on_the_results": {"notes": ["Part of Zr 4d lies far down, among the s bands, which pull its lower mark down to −8.8 eV, and can pull its centre too, which comes out at −3.50 eV, so neither is given as a value.", "Within 1.5 eV of the Fermi level the density of states, per eV and atom and averaged over about 0.1 eV, is highest (1.12) at the upper end of that range. Within 1.5 eV of the Fermi level it is lowest (0.16) at −1.10 eV."]}, "run_times": {"this_property": ["Our DFT code, r²SCAN+rVV10 single point with density of states (5 atoms, 11×11×11 k-mesh, 20×20×20 k-mesh for the density of states): 20 s on 16 vCPUs (AMD EPYC)."]}}